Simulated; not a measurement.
{"formula": "Nb3Br8", "space_group": "R-3m", "property": "the optical frequencies, with the atoms that move in each", "method": {"name": "lattice dynamics at Γ, starting from the crystal as relaxed in vdW-DF3-opt2", "program": "VASP 6.6.1", "run_in": "vdW-DF3-opt2", "as_run": ["VASP calculated the vibrations at Γ from displacements in vdW-DF3-opt2, for the relaxed crystal."], "in_general": "The harmonic frequencies at the zone centre of the primitive cell are calculated in the ground state's own method and magnetic order, for a metal or an insulator. They leave out the longitudinal shift, anharmonicity and the rest of the zone, so they can't show that a crystal is stable. Against 15 or more crystals' measurements, r²SCAN's and HSE06's highest frequency was typically 2 or 3% off, more if soft. Our DFT code gives the force constants, or VASP the forces on displaced atoms, from which our own scripts take them. The scripts impose the crystal's symmetry and the acoustic sum rule, and find the modes."}, "notes": ["VASP calculated the vibrations at Γ from displacements in vdW-DF3-opt2, for the relaxed crystal."], "structure": {"cell": {"a": 7.065, "c": 38.571}, "sites": [["Nb", "18h", 0.1351, 0.8649, 0.4157], ["Br", "6c", 0, 0, 0.2144], ["Br", "6c", 0, 0, 0.3644], ["Br", "18h", 0.1632, 0.8368, 0.955], ["Br", "18h", 0.1668, 0.8332, 0.5389]], "relaxed_in": "vdW-DF3-opt2", "starting_structure": "a measured one from the Crystallography Open Database"}, "values": {"lowest_optical_vibration_at_Γ_in_cm⁻¹": 21, "highest_vibration_at_Γ_without_the_longitudinal_shift_in_cm⁻¹": 305}, "notes_on_the_results": {"notes": ["Optical vibrations at Γ in cm⁻¹, each with the element that has the largest share of its kinetic energy: 21 (×2, 67% Br), 48 (68% Br), 71 (×2, 98% Br), 72 (×2, 99% Br), 84 (×2, 91% Br), 87 (72% Br), 91 (×2, 90% Br), 91 (71% Br), 116 (×2, 84% Br), 118 (97% Br), 120 (×2, 86% Br), 120 (98% Br), 123 (99% Br), 127 (100% Br), 131 (×2, 89% Br), 132 (×2, 90% Br), 139 (94% Br), 140 (100% Br), 141 (100% Br), 142 (92% Br), 144 (×2, 94% Br), 144 (×2, 92% Br), 157 (×2, 89% Br), 159 (×2, 86% Br), 167 (96% Br), 168 (96% Br), 178 (×2, 95% Br), 178 (×2, 97% Br), 191 (84% Br), 198 (87% Br), 200 (×2, 64% Nb), 201 (×2, 63% Nb), 214 (71% Nb), 215 (72% Nb), 246 (×2, 78% Nb), 247 (×2, 77% Nb), 271 (79% Nb), 272 (81% Nb), 277 (×2, 68% Nb), 279 (×2, 68% Nb), 298 (60% Nb), 305 (60% Nb). In a polar crystal these are the transverse frequencies.", "Each element's frequency in cm⁻¹, if one of its atoms moved in every primitive cell, all in step, with the other atoms held, as a root mean square over sites and directions: Nb 218 and Br 148. The root mean square of all the frequencies at Γ, with the three acoustic ones as zero, is 170 cm⁻¹."]}, "run_times": {"this_calculation": ["VASP, vdW-DF3-opt2 forces in one displaced cell for Γ phonons, 16 runs (22 atoms, 196 k-points): 24 to 53 min each on 16 vCPUs, summing to 9.2 h."]}}